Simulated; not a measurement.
{"formula": "YBi2O4Br", "space_group": "P4/mmm", "property": "band gap", "method": {"name": "HSE06, without phonons or spin–orbit coupling, but for the values that name the coupling", "program": "dft", "known_error": "In our tests on 56 compounds of Tl, Pb or Bi, HSE06 without spin–orbit coupling missed the measured gap by 0.5 eV on average, and was usually too wide."}, "notes": ["The change that spin–orbit coupling makes to the gap is from HSE06 made self-consistent with it.", "In our tests on 16 gaps under 4 eV, HSE06 with the coupling was 0.2 eV narrower than measured on average, and it can be 1 eV narrower in an ionic crystal."], "values": {"band_gap_eV": 2.29, "gap_type": "indirect", "valence_top_at": "R", "conduction_bottom_at": "Γ", "least_direct_gap_eV": 2.86, "least_direct_gap_at": "Γ", "band_gap_with_spin_orbit_eV": 2.06, "least_direct_gap_with_spin_orbit_eV": 2.65}, "structure": {"cell": {"a": 3.879, "c": 9.26}, "sites": [["Y", "1a", 0, 0, 0], ["Bi", "2h", 0.5, 0.5, 0.2679], ["O", "4i", 0, 0.5, 0.1488], ["Br", "1b", 0, 0, 0.5]], "relaxed_in": "r²SCAN", "starting_structure": "a measured one from the Crystallography Open Database"}, "ground_state": {"method": "r²SCAN", "program": "dft", "energy_above_hull_meV_per_atom": 0, "band_gap_eV": 1.81, "band_gap_with_spin_orbit_eV": 1.59, "magnetic_order": "none"}, "run_times": {"this_property": ["HSE06 single point with band energies (8 atoms, 72 k-points, bands at 3 k-points): 13 s on 16 vCPUs (AMD EPYC).", "HSE06 single point (8 atoms, 36 k-points): 7 s on 16 vCPUs (AMD EPYC).", "HSE06+SOC single point (8 atoms, 36 k-points): 26 s on 16 vCPUs (AMD EPYC).", "Together these used 12 vCPU-minutes."]}}